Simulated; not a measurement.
{"formula": "YF3", "space_group": "P-3c1", "property": "Seebeck coefficient against doping and temperature", "of": {"carriers": "electrons"}, "method": {"name": "Boltzmann equation at a constant relaxation time, on HSE06's bands with spin–orbit coupling, as our own script fitted them to its levels and r²SCAN's", "program": "The DFT code and BoltzTraP2 26.3.1"}, "notes": ["BoltzTraP2 interpolated the bands from 39 k-points that symmetry leaves distinct, and misses further points near the edges by about 2 meV.", "Each mass is that of one parabolic band with as many electrons and the same conductivity or Seebeck coefficient.", "The values without an axis are for grains of all orientations side by side.", "While one sign of carrier conducts, the coefficient depends on how the relaxation time changes with energy, and not on its length. The second set of values has scattering in proportion to the density of states, which in doped crystals missed measurements by more, nearly always falling short, and sometimes had the wrong sign.", "Doping only moves the Fermi level in the static crystal's bands, which is crude at 10²¹ per cm³. Phonon drag and polarons are left out, and whether the crystal can be so doped or so heated isn't calculated.", "The remaining notes are on the crystal's structure and ground state.", "A real form can lie above another if it is made at high pressure or temperature. DFT can also misrank two forms, as r²SCAN puts rutile above anatase, and hcp Co above bcc.", "The gap of a halide in r²SCAN is typically 25 to 35% too narrow, by our tests."], "caution": "Some of these results are doubtful; see the notes after them.", "values": {"net_doping_per_cm3": [1e+18, 1e+19, 1e+20, 1e+21], "seebeck_coefficient_microvolt_per_K": {"300 K": [-793, -595, -396, -197], "600 K": [-829, -631, -432, -231], "900 K": [-853, -655, -456, -256]}, "seebeck_coefficient_with_scattering_by_density_of_states_microvolt_per_K": {"300 K": [-770, -572, -375, -187], "600 K": [-817, -619, -420, -220], "900 K": [-841, -642, -444, -244]}, "seebeck_coefficient_by_axis_microvolt_per_K": {"a": {"300 K": [-804, -605, -406, -203], "600 K": [-838, -640, -441, -240], "900 K": [-868, -669, -471, -272]}, "c": {"300 K": [-787, -588, -390, -193], "600 K": [-823, -624, -426, -224], "900 K": [-843, -644, -446, -245]}}, "conductivity_over_relaxation_time_1e18_per_ohm_m_s": {"300 K": [0.0038, 0.038, 0.38, 3.8], "600 K": [0.0032, 0.032, 0.32, 3.1], "900 K": [0.0025, 0.025, 0.25, 2.4]}, "conductivity_over_relaxation_time_by_axis_1e18_per_ohm_m_s": {"a": {"300 K": [0.0022, 0.022, 0.22, 2.2], "600 K": [0.0019, 0.019, 0.19, 1.9], "900 K": [0.0016, 0.016, 0.16, 1.6]}, "c": {"300 K": [0.0072, 0.072, 0.72, 7.0], "600 K": [0.0057, 0.057, 0.57, 5.5], "900 K": [0.0043, 0.043, 0.43, 4.1]}}, "fermi_level_above_the_conduction_band_bottom_eV": {"300 K": [-0.18, -0.12, -0.06, 0.01], "600 K": [-0.4, -0.28, -0.16, -0.04], "900 K": [-0.64, -0.46, -0.29, -0.1]}, "conductivity_mass_in_electron_masses": {"300 K": [7.4, 7.4, 7.4, 7.4], "600 K": [8.8, 8.8, 8.8, 9.1], "900 K": [11, 11, 11, 12]}, "seebeck_mass_in_electron_masses": {"300 K": [10, 10, 10, 9.4], "600 K": [6.7, 6.7, 6.7, 6.2], "900 K": [5.4, 5.4, 5.4, 5.1]}, "highest_power_factor_over_relaxation_time_1e10_W_per_m_K2_s": {"300 K": 15, "600 K": 16, "900 K": 16}, "doping_at_that_power_factor_per_cm3": {"300 K": 1e+21, "600 K": 1e+21, "900 K": 1e+21}, "seebeck_coefficient_at_that_power_factor_microvolt_per_K": {"300 K": -197, "600 K": -231, "900 K": -256}, "gap_of_these_bands_eV": 10.01}, "structure": {"cell": {"a": 6.765, "c": 6.95}, "sites": [["Y", "6f", 0.3458, 0, 0.25], ["F", "2a", 0, 0, 0.25], ["F", "4d", "1/3", "2/3", 0.1822], ["F", "12g", 0.0675, 0.3742, 0.9211]], "relaxed_in": "r²SCAN", "starting_structure": "a calculated one from the Materials Project"}, "ground_state": {"method": "r²SCAN", "program": "dft", "energy_above_hull_meV_per_atom": 27, "magnetic_order": "none"}, "notes_on_the_results": {"notes": ["The electrons are so heavy that they may hop rather than move in bands, which the calculation assumes.", "The bands are r²SCAN's, corrected by a fit to HSE06's own levels at 36 k-points. Near the edges the fit misses a point that is left out of it by about 3 meV, on average.", "The bands have a gap of 10.01 eV, against a gap of 8.44 eV in r²SCAN with spin–orbit coupling.", "Within 0.3 eV of their bottom, the conduction bands have minima at Γ (one valley), at Γ (one valley, 0.02 eV higher), at K (2 valleys, 0.14 eV higher), at A (one valley, shared by 2 bands, 0.19 eV higher) and further off at other points. Valleys with a barrier of under 15 meV between them count as one.", "The highest power factor is sought among the dopings of 10¹⁷ to 10²¹ per cm³ that give the coefficient the carriers' own sign, and leave the Fermi level within 0.5 eV of the gap. At 300, 600 and 900 K it is still rising at one of those limits.", "The remaining notes are on the crystal's structure and ground state.", "The crystal lies 27 meV per atom above another structure of this formula, a measured one (COD 4124705) in space group Pnma."], "on_the_method": {"known_error": "In our only tests with gaps over 1 eV in r²SCAN, on three oxides and TiCoSb, whose gaps reach 2.2 eV, it fell short of all 14 measured coefficients, typically by a third."}}, "run_times": {"this_property": ["r²SCAN+SOC single point with band energies, 3 runs (24 atoms, 48 k-points): from 20 s (bands at 6 k-points) to 32 s (bands at 39 k-points) on 16 vCPUs (AMD EPYC), summing to 82 s.", "Gaussian-process model of a hybrid's correction to the bands, 3 runs: 1 to 2 s each on 4 vCPUs (AMD EPYC), summing to 5 s.", "HSE06+SOC single point with band energies, 4 runs (24 atoms, 18 k-points, light settings): from 59 s (bands at 6 k-points) to 1.8 min (bands at 9 k-points) on 32 vCPUs (AMD EPYC), summing to 5.8 min.", "BoltzTraP2, band interpolation and Boltzmann transport (24 atoms, 37 bands, 39 irreducible k-points): 16 s on 4 vCPUs (AMD EPYC).", "BoltzTraP2, band interpolation and search for valleys (24 atoms, 37 bands, 39 irreducible k-points): 4 s on 4 vCPUs (AMD EPYC).", "Together these used 3.5 vCPU-hours."]}}